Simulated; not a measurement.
{"material": "amorphous SiO₂/largely crystalline HfO₂ with an oxide layer of 75% Pr and 25% Gd", "family": "dipole layers between amorphous silica and largely crystalline hafnia", "design": {"dopant": "Pr", "codopant": "Gd", "share": 25}, "added_cations_1e14_per_cm2": {"Gd": 1.81, "Pr": 5.44}, "method": "Learned potentials made this structure. NEP89 quenched the two films, and PET-MAD relaxed them, and then, with every mass set to 25 u, melted the middle of the stack at 5000 K, held it at 3200 K for 4.5 ps, cooled it to 1400 K in 9 ps and then to 100 K, and relaxed it. r²SCAN in VASP at 420 eV (PAW, Γ point, dipole correction) then relaxed it for up to 12 steps, towards 0.12 eV/Å. Atoms tagged 0 stayed where the potentials put them, and those tagged 2 moved as one body. A threshold shift is the vacuum step of a blank, which is the same stack with a layer of HfO₂, less this stack's. The learned potential is poor for open 4f shells, so it melted Y in place of Gd, and only the DFT relaxation tells the two apart. There Gd is trivalent, with its 4f electrons held in the core, so their levels are left out of the gap. The learned potential is poor for open 4f shells, so it melted La in place of Pr, and only the DFT relaxation tells the two apart. There Pr is trivalent, with its 4f electrons held in the core, so their levels are left out of the gap. Our DFT code has no PAW file of Eu, Gd or Yb with 4f in the core, so VASP calculated these cells. The undoped ones are our DFT code's.", "check_against_measurements": "This method missed its check: for six elements, differences between mean shifts were 0.32 V off, where 0.25 was allowed and predicting no change gives 0.44. That supports a large change's direction, and not its size. The other quantities are unchecked. Measured with Gd alone, in other stacks: about −0.35 V from a cap of unknown dose, though +0.11 V without the gate's silicon overlayer (Caraveo-Frescas et al., Applied Physics Letters, 2012). No measured shift was compared for Pr.", "limits": "There is no silicon channel, gate metal or fixed charge, and the layer was put at the interface by hand. The potentials have no explicit long-range electrostatics. PET-MAD's energies favour large dipoles more than r²SCAN's do, so it probably exaggerates differences between layers. The slab's free faces can set its gap. The melt's height is fixed by an assumed volume for each oxide, which the added thickness mostly repeats.", "note": "This is one small glass. Its step scatters from glass to glass by 0.6 to 1.2 V, depending on the layer, so only the mean of many is a prediction. A state's shares are of its weight inside VASP's PAW spheres, and another division would give other shares.", "caution": "Some of these results are doubtful; see the notes after them.", "zero_of_the_shifts": "The blank only adds HfO₂ to HfO₂, which should shift nothing, yet its vacuum step lies 0.26 ± 0.05 V from that of the stack with no layer, for an unknown cause. So the zero of these shifts is unsure by about that much, and those from the blank were mostly more negative than the measured ones.", "threshold_shift_of_all_cells_V": {"mean": -0.551, "standard_error": 0.065, "cells": 128, "mean_from_the_stack_with_no_layer": -0.287}, "r2SCAN": {"vacuum_step_hafnia_less_silica_eV": -1.336, "slab_gap_eV": 3.631, "highest_filled_state_shares": {"Si": 0.0, "O": 0.88, "Hf": 0.04, "Pr": 0.04, "Gd": 0.03}, "lowest_empty_state_shares": {"Si": 0.0, "O": 0.15, "Hf": 0.83, "Pr": 0.01, "Gd": 0.01}, "threshold_shift_V": 0.07, "largest_force_left_eV_per_angstrom": 0.124, "dopants": {"Gd": {"effective_coordination_number": 5.28, "oxygen_bond_angstrom": 2.318, "share_of_its_oxygens_on_Si": 0.33, "share_of_its_oxygens_on_Hf": 0.58}, "Pr": {"effective_coordination_number": 5.24, "oxygen_bond_angstrom": 2.385, "share_of_its_oxygens_on_Si": 0.38, "share_of_its_oxygens_on_Hf": 0.62}}, "Si_O_Si_bridges": 42, "oxygens_on_one_Si": 12, "O_O_bonds": 0}, "structure_from_the_learned_potentials": {"cell_angstrom": [10.5, 10.5, 29.0], "elements": "Si O Si O O O O O O Si O O Si O O O Si O O O Si O O O Si O O O O O Si O Si Si Si Si Si Si O O O O O Si Si O O O Si O O Si O Si Si O O Si O Si O O O O Si O O O O O Si O O O O Hf O O O O Hf O O Hf O Hf Hf O O O O O Hf O Hf O Hf O Hf Hf Hf O Hf O Hf O Hf O Hf O O Hf O O Hf O Hf O O O O O O Hf Hf Hf Hf O O O O Hf O O O O O O O O O Hf O O Pr O Pr O O Pr O Gd O Pr O O O Pr O O O Pr Gd O", "tags": "11010110011110111000000011111010111100011100100100101001100110111001000112222112122212121111211211121212221122211211221112111221122222221111221211111111111111111111", "positions_angstrom": [[9.04, 2.431, 11.14], [7.292, 4.151, 20.164], [9.562, 9.841, 6.338], [0.29, 9.42, 11.497], [8.583, 8.67, 5.73], [1.259, 4.003, 12.243], [10.05, 1.279, 10.579], [3.155, 3.699, 7.893], [9.185, 4.072, 5.633], [4.374, 7.116, 10.462], [1.844, 10.496, 9.713], [8.807, 2.292, 12.739], [7.516, 7.485, 9.508], [2.905, 9.26, 7.626], [3.541, 8.427, 10.002], [5.61, 3.301, 9.751], [2.309, 9.049, 9.149], [1.441, 1.63, 7.329], [7.373, 2.01, 5.812], [2.531, 6.176, 7.343], [7.741, 3.559, 6.264], [5.068, 5.57, 7.623], [2.299, 7.861, 5.402], [6.284, 1.317, 8.084], [0.842, 0.386, 10.937], [1.484, 2.99, 9.68], [8.72, 8.443, 10.136], [4.185, 6.733, 12.022], [5.957, 8.329, 14.559], [8.574, 0.166, 7.355], [4.421, 8.928, 14.518], [7.752, 3.458, 7.92], [3.422, 2.476, 15.138], [6.851, 2.572, 8.985], [5.094, 2.993, 11.285], [4.933, 0.754, 13.083], [7.122, 0.737, 6.828], [2.515, 6.272, 5.725], [0.587, 4.054, 7.348], [1.732, 1.416, 11.839], [5.867, 3.825, 12.456], [3.703, 5.832, 9.683], [2.121, 0.061, 5.424], [1.067, 1.28, 5.76], [9.04, 5.521, 11.081], [4.037, 5.784, 5.248], [10.129, 0.573, 5.425], [0.955, 8.124, 9.368], [3.575, 5.255, 8.177], [0.416, 9.106, 6.85], [5.184, 1.378, 11.6], [7.108, 8.424, 6.429], [10.306, 6.643, 11.195], [5.492, 5.781, 6.062], [1.964, 9.177, 6.3], [6.018, 7.43, 10.252], [3.289, 7.808, 14.769], [1.657, 3.068, 8.065], [7.347, 8.009, 7.988], [1.969, 2.962, 11.258], [8.143, 6.008, 9.772], [6.373, 9.893, 6.269], [0.242, 9.605, 15.423], [3.531, 3.396, 11.287], [10.299, 8.16, 10.537], [0.985, 2.749, 5.051], [1.237, 5.369, 5.177], [7.741, 2.09, 10.232], [6.233, 7.219, 5.796], [6.572, 4.59, 5.736], [0.334, 4.105, 5.748], [8.211, 5.665, 12.442], [7.916, 7.967, 17.087], [2.301, 8.155, 22.129], [0.538, 3.222, 23.944], [4.05, 7.041, 22.416], [5.796, 5.635, 21.93], [0.679, 1.415, 20.366], [4.47, 10.049, 15.733], [7.554, 0.415, 23.881], [3.955, 0.751, 17.372], [4.046, 3.226, 23.942], [0.544, 0.413, 23.887], [4.044, 1.79, 22.417], [4.654, 2.476, 16.274], [0.55, 7.039, 22.422], [9.219, 4.748, 20.084], [7.542, 3.224, 23.94], [4.031, 9.782, 20.104], [8.007, 9.547, 19.335], [0.187, 9.366, 19.69], [1.69, 4.599, 17.852], [9.292, 4.374, 23.517], [5.552, 6.841, 18.141], [5.824, 5.482, 19.76], [2.288, 0.378, 21.932], [9.406, 0.551, 19.7], [1.038, 6.167, 15.226], [6.101, 10.427, 19.813], [2.292, 4.373, 23.517], [1.997, 10.398, 19.779], [5.794, 2.906, 22.122], [9.258, 7.78, 18.981], [4.042, 5.665, 23.883], [0.54, 1.788, 22.415], [4.056, 8.474, 23.944], [7.223, 6.108, 16.778], [0.296, 6.697, 20.19], [5.795, 4.375, 23.511], [7.55, 8.474, 23.942], [5.8, 8.158, 22.12], [4.138, 8.172, 18.706], [2.764, 6.892, 18.016], [9.293, 5.634, 21.936], [2.156, 5.595, 19.657], [5.874, 5.577, 15.349], [9.303, 9.626, 23.513], [9.303, 8.156, 22.129], [6.261, 4.584, 17.827], [3.028, 4.026, 14.889], [2.682, 9.563, 17.913], [0.555, 8.471, 23.949], [0.762, 4.13, 20.094], [10.392, 5.327, 16.612], [0.806, 2.748, 18.502], [7.545, 1.79, 22.411], [5.803, 9.623, 23.512], [7.73, 6.825, 20.229], [5.524, 9.588, 17.968], [5.797, 0.382, 21.93], [7.541, 5.667, 23.889], [7.55, 7.041, 22.416], [4.046, 0.415, 23.886], [2.291, 2.902, 22.132], [9.298, 0.381, 21.926], [2.286, 5.63, 21.934], [8.904, 5.568, 18.262], [2.596, 1.552, 18.734], [4.045, 6.981, 20.344], [10.382, 3.284, 16.724], [0.544, 5.663, 23.894], [2.301, 9.624, 23.518], [7.516, 1.345, 20.277], [9.292, 2.908, 22.124], [7.231, 2.868, 14.196], [2.374, 1.542, 15.974], [4.006, 4.996, 16.9], [3.889, 1.817, 13.758], [0.026, 7.26, 17.495], [7.346, 2.657, 18.067], [9.349, 2.822, 19.237], [1.541, 8.205, 16.266], [5.399, 1.442, 18.727], [2.216, 5.686, 13.314], [4.262, 9.766, 13.109], [6.301, 0.777, 13.946], [10.377, 0.888, 17.938], [6.213, 6.304, 13.169], [8.593, 5.156, 15.668], [9.446, 3.982, 10.774], [3.999, 4.622, 19.407], [10.405, 1.149, 15.496], [6.862, 9.726, 16.072], [7.863, 1.239, 16.131]]}, "structure_after_r2SCAN": {"cell_angstrom": [10.5, 10.5, 29.0], "elements": "Si O Si O O O O O O Si O O Si O O O Si O O O Si O O O Si O O O O O Si O Si Si Si Si Si Si O O O O O Si Si O O O Si O O Si O Si Si O O Si O Si O O O O Si O O O O O Si O O O O Hf O O O O Hf O O Hf O Hf Hf O O O O O Hf O Hf O Hf O Hf Hf Hf O Hf O Hf O Hf O Hf O O Hf O O Hf O Hf O O O O O O Hf Hf Hf Hf O O O O Hf O O O O O O O O O Hf O O Pr O Pr O O Pr O Gd O Pr O O O Pr O O O Pr Gd O", "tags": "11010110011110111000000011111010111100011100100100101001100110111001000112222112122212121111211211121212221122211211221112111221122222221111221211111111111111111111", "positions_angstrom": [[9.077, 2.409, 11.076], [7.279, 4.374, 19.734], [9.562, 9.841, 6.338], [0.329, 9.369, 11.481], [8.583, 8.67, 5.73], [1.193, 3.972, 12.174], [10.016, 1.193, 10.515], [3.155, 3.699, 7.893], [9.185, 4.072, 5.633], [4.41, 7.148, 10.398], [1.857, 10.489, 9.704], [8.952, 2.334, 12.695], [7.568, 7.453, 9.477], [2.905, 9.26, 7.626], [3.625, 8.476, 9.945], [5.601, 3.405, 9.626], [2.345, 9.057, 9.144], [1.441, 1.63, 7.329], [7.373, 2.01, 5.812], [2.531, 6.176, 7.343], [7.741, 3.559, 6.264], [5.068, 5.57, 7.623], [2.299, 7.861, 5.402], [6.284, 1.317, 8.084], [0.832, 0.351, 10.912], [1.445, 2.932, 9.654], [8.768, 8.399, 10.125], [4.187, 6.798, 11.951], [6.007, 8.402, 14.312], [8.574, 0.166, 7.355], [4.474, 9.025, 14.231], [7.752, 3.458, 7.92], [3.423, 2.662, 14.786], [6.84, 2.588, 8.971], [5.053, 3.085, 11.142], [5.015, 0.852, 12.844], [7.122, 0.737, 6.828], [2.515, 6.272, 5.725], [0.587, 4.054, 7.348], [1.682, 1.402, 11.83], [5.826, 3.95, 12.279], [3.694, 5.865, 9.668], [2.121, 0.061, 5.424], [1.067, 1.28, 5.76], [9.106, 5.443, 10.979], [4.037, 5.784, 5.248], [10.129, 0.573, 5.425], [1.024, 8.085, 9.364], [3.575, 5.255, 8.177], [0.416, 9.106, 6.85], [5.203, 1.464, 11.348], [7.108, 8.424, 6.429], [10.367, 6.581, 11.138], [5.492, 5.781, 6.062], [1.964, 9.177, 6.3], [6.074, 7.381, 10.24], [3.322, 7.932, 14.502], [1.657, 3.068, 8.065], [7.347, 8.009, 7.988], [1.937, 2.94, 11.221], [8.212, 5.978, 9.681], [6.373, 9.893, 6.269], [-0.067, 9.772, 14.975], [3.477, 3.443, 11.168], [10.349, 8.115, 10.513], [0.985, 2.749, 5.051], [1.237, 5.369, 5.177], [7.712, 2.13, 10.244], [6.233, 7.219, 5.796], [6.572, 4.59, 5.736], [0.334, 4.105, 5.748], [8.254, 5.525, 12.324], [7.946, 8.101, 16.709], [2.269, 8.351, 21.619], [0.506, 3.418, 23.434], [4.018, 7.237, 21.905], [5.764, 5.831, 21.42], [0.648, 1.607, 19.883], [4.489, 10.218, 15.364], [7.522, 0.611, 23.37], [3.937, 0.923, 16.967], [4.014, 3.422, 23.432], [0.513, 0.609, 23.376], [4.012, 1.986, 21.907], [4.627, 2.679, 15.944], [0.518, 7.234, 21.912], [9.219, 4.865, 19.618], [7.51, 3.42, 23.43], [3.988, 9.959, 19.609], [8.005, 9.768, 18.808], [0.148, 9.554, 19.219], [1.693, 4.78, 17.383], [9.26, 4.57, 23.007], [5.49, 7.025, 17.606], [5.805, 5.722, 19.3], [2.256, 0.574, 21.422], [9.394, 0.754, 19.187], [0.959, 6.381, 14.796], [6.086, 10.573, 19.362], [2.26, 4.569, 23.007], [1.952, 10.586, 19.295], [5.762, 3.102, 21.612], [9.226, 7.976, 18.534], [4.011, 5.861, 23.373], [0.508, 1.984, 21.905], [4.024, 8.67, 23.434], [7.224, 6.264, 16.391], [0.296, 6.88, 19.735], [5.763, 4.571, 23.001], [7.518, 8.67, 23.432], [5.769, 8.354, 21.61], [4.102, 8.366, 18.208], [2.717, 7.075, 17.584], [9.261, 5.83, 21.426], [2.118, 5.786, 19.168], [5.921, 5.576, 14.961], [9.271, 9.822, 23.003], [9.272, 8.352, 21.618], [6.243, 4.805, 17.44], [3.052, 4.211, 14.509], [2.644, 9.761, 17.443], [0.523, 8.667, 23.439], [0.74, 4.295, 19.591], [10.39, 5.509, 16.2], [0.822, 2.908, 18.011], [7.513, 1.986, 21.901], [5.771, 9.819, 23.002], [7.623, 7.085, 19.745], [5.542, 9.75, 17.544], [5.766, 0.577, 21.42], [7.509, 5.863, 23.379], [7.518, 7.237, 21.906], [4.015, 0.611, 23.375], [2.259, 3.098, 21.622], [9.267, 0.577, 21.415], [2.254, 5.826, 21.424], [8.889, 5.745, 17.844], [2.597, 1.742, 18.313], [4.082, 7.199, 19.85], [10.414, 3.48, 16.258], [0.512, 5.859, 23.384], [2.27, 9.82, 23.007], [7.49, 1.522, 19.801], [9.26, 3.104, 21.613], [7.261, 3.144, 13.997], [2.336, 1.726, 15.573], [4.001, 5.234, 16.5], [3.942, 1.92, 13.471], [0.013, 7.426, 17.077], [7.22, 2.846, 17.745], [9.326, 2.965, 18.727], [1.402, 8.48, 15.788], [5.35, 1.59, 18.334], [2.177, 5.792, 12.988], [4.372, 9.846, 12.805], [6.385, 0.926, 13.692], [10.467, 1.055, 17.471], [6.269, 6.414, 12.914], [8.579, 5.3, 15.29], [9.516, 3.925, 10.612], [3.976, 4.841, 18.952], [10.347, 1.42, 15.026], [7.002, 9.948, 15.7], [7.907, 1.574, 15.827]]}, "notes_on_the_results": {"known_limit": "Where our DFT code holds a lanthanide's 4f shell in the core, it uses pslibrary's PAW files with an added f projector. That projector was set by agreement with VASP, so a repeat in VASP isn't wholly independent. "}, "run_times": ["melt and quench of 2 cells with the learned potential PET-MAD, 64 runs (164 atoms): 1,934 to 5,823 s each on 4 vCPUs (AMD EPYC, Intel Xeon).", "r²SCAN relaxation in VASP, 128 runs (164 atoms): 898 to 4,539 s each on 16 vCPUs (AMD EPYC, Intel Xeon).", "HSE06 single point in VASP, 4 runs (164 atoms): 1,324 to 2,390 s each on 16 vCPUs (AMD EPYC, Intel Xeon)."]}